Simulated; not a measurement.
{"formula": "Cu2MgSiSeS3", "space_group": "Cm", "property": "self-trapping of a carrier as a small polaron", "of": {"carrier": "hole"}, "method": {"name": "r²SCAN supercell at one k-point, searched from several distortions in PBEsol, with the carrier's self-interaction avoided by taking its energy from an orbital of the distorted, neutral cell and its forces from a run with a twentieth of it", "program": "VASP 6.6.1, with our DFT code for the permittivities", "known_error": "In 34 cases in oxides and halides, of which only three were free holes, it agreed with measurement on whether a carrier traps itself."}, "notes": ["A starting distortion around a single atom was calculated for Cu, S and Se, and for no other element.", "Only a few of the crystal's bonds and sites were distorted, so a trap elsewhere isn't ruled out.", "The remaining notes are on the crystal's structure and ground state.", "r²SCAN puts Cu's and Ag's filled d levels too high, so such a compound's gap is typically 0.6 to 1.1 eV too narrow, and can close."], "structure": {"cell": {"a": 7.73, "b": 7.718, "c": 6.441, "beta": 126.28}, "sites": [["Cu", "4b", 0, 0.236, 0], ["Mg", "2a", 0.4921, 0, 0.4727], ["Si", "2a", 0.9837, 0, 0.4826], ["Se", "2a", 0.3494, 0, 0.746], ["S", "2a", 0.8867, 0, 0.7336], ["S", "4b", 0.3639, 0.2769, 0.234]], "relaxed_in": "r²SCAN", "starting_structure": "a calculated one from the Open Quantum Materials Database"}, "values": {"trapping_energy_eV": 0.0}, "ground_state": {"method": "r²SCAN", "program": "our DFT code", "energy_above_hull_meV_per_atom": 15, "magnetic_order": "none"}, "notes_on_the_results": {"notes": ["The supercell has 48 atoms, and its images lie 10.1 Å apart. In that cell, at one mean-value k-point, away from Γ, VASP relaxed seven starting distortions with PBEsol, in which none bound the hole, and then the likeliest of them with r²SCAN. In r²SCAN, at that k-point, the undistorted cell's highest filled orbital is 69% on Cu, 16% on S and 14% on Se, counting only what lies within spheres about the atoms.", "No self-trapped hole was found. From the likeliest starting structure it spread too far to count as localised in both functionals, even when the forces that it exerts on the atoms were artificially increased. So the trapping energy is given as 0. A large polaron, wider than the cell, isn't ruled out."]}, "run_times": {"this_property": ["Our DFT code, r²SCAN single point (8 atoms, 60 k-points): 10 s on 4 vCPUs (AMD EPYC).", "Our DFT code, r²SCAN DFPT Γ-point phonons, permittivity and Born charges with their ground state (8 atoms, 100 k-points, further k-points of its own for the field's response): 38 s on 16 vCPUs (AMD EPYC).", "pydefect, finite-size charge corrections: 2 s on 4 vCPUs (Intel Xeon)."]}}